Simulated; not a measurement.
{"title": "Selective deposition: a molecule's loss from a full layer of SiMe₂(NMe₂)₂ [bis(dimethylamino)dimethylsilane] on bare Mo(110), by heat", "notation": "A star marks what is bound to the surface. Where an atom or a bond is called the face's, it may be the layer's.", "scope": "Only a few sorts of loss were searched, and “the by-product” is whatever leaves the layer. The molecule's going back as it came isn't among them. What a scission leaves on the metal wasn't followed further.", "series": [{"series": "Selective deposition: a molecule's loss from a layer of SiMe₂(NMe₂)₂ [bis(dimethylamino)dimethylsilane] on each surface, by heat", "what_changes": "the surface"}, {"series": "Selective deposition: a molecule's loss from a layer of each inhibitor on bare Mo(110), by heat", "what_changes": "the inhibitor"}], "method": {"slab": "The slab was cut from the bulk crystal, with 4 atomic layers. The lowest 2 are held at the bulk's places. Its pattern was then repeated in a wider cell. It carries a layer of SiC₆H₁₇N₂ from SiMe₂(NMe₂)₂, held by C–Mo and N–Mo bonds (SiMe₂(NMe₂)₂ → SiC₆H₁₇N₂* + ½ H₂), with 3 in the cell, or 2.0 per nm². Learned potentials proposed that packing, and it's full by our own criterion. For each sort of loss up to three molecules were tried, from the half that the potential finds better held (or the nearest pairs, for a disulfide), and the easiest is given. A weaker one may go sooner, and the last ones later. For this record DFT relaxed all but the 44 held atoms of the slab's 166 (Mo₈₈Si₃C₁₈H₅₁N₆), in a periodic cell of 12.96 by 13.34 Å at 117° (1.54 nm²) that is 27.5 Å high.", "dft": "Plane-wave PAW DFT, with a cutoff of 510 eV (around which the plane waves fade out), a 2×2 mesh of k-points shifted from Γ by 0.5 and 0.5 of a step, Gaussian smearing of 0.2 eV and a dipole correction. Structures were converged on r²SCAN+rVV10's own forces, to 0.03 eV/Å unless a doubt says otherwise, by our optimiser, in which a learned potential only chooses the next point. Each energy is then a single point with a search for lower electronic states, magnetic ones included. The values in optB88-vdW, rev-vdW-DF2 and RPBE are such single points on r²SCAN+rVV10's structures, and not those methods' own minima or saddles. RPBE has no dispersion term, so can put a state that dispersion binds, as it does a large adsorbed molecule, far too high.", "search_for_reactions": "The sorts of reaction were chosen by rule, from the molecule's groups and the face's sites. Each was searched with the potential PET-MAD (PET-MAD-S 1.6, learned from r²SCAN without spin), with D3(BJ) added, from many conformers at a few sites of each kind, by climbing from half-made bonds and by driving them. DFT followed the likeliest paths of the likeliest sorts, going by their tops and by how firmly their products are held. A product is its own path's, and a lower one may lie at another site. A saddle has a negative curvature in DFT, and was followed down on both sides. No barrier was searched for between the layer and a path's own start. A lower path, or another reaction altogether, may exist.", "warnings": "The optimiser's points go through the program's interface for dynamics, which can warn of a trajectory's energy whenever the search jumps to an unrelated structure. A real change of electronic state at a given structure shows against its single point, and is then listed as a doubt.", "states": "All of these are r²SCAN+rVV10's, unless a key names another method. An atom's number is its place in the cell, and a bonded neighbour is any atom within about 1.3 times the sum of the covalent radii, which at a saddle can be a mere contact. Energies count from the surface before the step, with any arriving gas far away. An imaginary wavenumber is from DFT's curvature along a direction that the optimiser's model gave, so its size is a lower limit. The dipole is the whole cell's, and is positive where its positive end is on top. Lists of vibrations hold the other atoms still, and so can give a smaller imaginary one. Positions are those of the molecule and the atoms that hold it, with the vacuum along +z."}, "known_errors": ["This method's transition states missed our check against measurements: r²SCAN+rVV10 put 18 of 19, mostly of small molecules on silicon and metals, lower against the gas than experiments do, and was off by 0.38 eV on average (76% of their mean size, or 3.7 decades in a rate at 250 °C), and rev-vdW-DF2 by 0.30 eV (59%). A second check judged r²SCAN+rVV10's mean errors by pass marks that we fixed beforehand. Its measurements are mostly of small molecules, and its desorptions mostly of weakly bound ones, near 200 K. The 55 free-energy barriers to desorption from metals were 22% off, mostly too high, which passes, but is no better than guessing one value for all (rev-vdW-DF2 was 30% off, mostly too low, and misses). Without Au and Ag r²SCAN+rVV10's error is 32%, which would miss. The 31 on bare oxides and graphite were 18% off, which passes (rev-vdW-DF2 was 29% off, and misses). The 20 prefactors of desorption were 1.5 decades off, mostly too high, which only just passes, but is no better than guessing one value for all. The 16 free-energy barriers to a first reaction on metals were 26% off, mostly too low, which misses (rev-vdW-DF2 was 26% off, mostly too low, and misses). The 14 free-energy barriers to a layer's decomposition on metals were 51% off, mostly too high, which misses, and is no better than guessing one value for all (rev-vdW-DF2 was 50% off, and misses). The worst was four times too high, in a perfect layer that left its fragments no free site, and 3 more layers gave no value. The 10 chances that a precursor reacts at a collision were 4.2 decades off, too high in 8, which misses, and is no better than guessing one value for all (rev-vdW-DF2 was 4.0 decades off, too high in 8, and misses). About half of those references are our estimates from the dose that saturates a face, whereas the calculation is for its best site. The 12 chances that H₂ or CH₄ reacts at a collision with a metal were 1.6 decades off, too high in 12, which passes (rev-vdW-DF2 was 1.0 decades off, too high in 10, and passes). The 43 full layers' densities were 27% off, which misses. On metals the outcome was right for 42 of 43 molecules that react on heating, and 18 of 27 that leave whole, which misses. Another 5 of its slowest cases hadn't ended. No rate was checked for a precursor of Mo, Ru or Hf, on a native oxide, or for any precursor on a layer.", "Outside the rates, energies are electronic ones, extrapolated to no smearing, with no zero-point, thermal or entropy terms and no spin–orbit coupling. They hold for this slab and coverage, and the slab's size wasn't varied for this case.", "The layer is one small, perfect patch, and its neighbours' rearranging adds noise to every energy. A molecule beside a gap, a step or an earlier loss may go much sooner. One that has made further bonds to the face or to its neighbours, which this layer leaves out, may go much later.", "These are calculated steps on ideal slabs, and no forecast of whether or where a film grows, even where the methods agree. A rule that we built on such steps called 22 of 50 published cases of selective deposition rightly (44%), where always saying “no selectivity” gets 25."], "doubts": ["Only the scission of one of each molecule's Si–C bonds was searched. Its other bonds may part far sooner.", "Some of these results are doubtful; see the notes after them."], "reactions": [{"sort": "Si–C scission", "equation": "C₆H₁₇N₂Si* → CH₂* + C₅H₁₅N₂Si*", "reacting_bonds": {"where_the_path's_search_began": "with the Si brought to a Mo atom bonded to one C and ten Mo, for the second molecule that was tried", "bonds_to_break": ["Si115–C116"], "pairs_that_the_search_drew_together": ["Si115–Mo82"], "bonds_free_to_break_or_stay": ["N124–Mo78", "N133–Mo83"]}, "outcome": "One saddle was found on the path.", "values": [{"quantity": "energy of the highest saddle, from the surface before it", "eV": {"r²SCAN+rVV10": 0.24, "optB88-vdW": 0.29, "rev-vdW-DF2": 0.2, "RPBE": 0.25}, "agreement": "The slab's 3 methods with dispersion agree on the sign, and span 0.09 eV, or 37% of r²SCAN+rVV10's value. RPBE, without dispersion, has the same sign as r²SCAN+rVV10."}, {"quantity": "reaction energy with all the products on the surface, from the surface before it", "eV": {"r²SCAN+rVV10": -0.36, "optB88-vdW": -0.18, "rev-vdW-DF2": -0.3, "RPBE": -0.16}, "agreement": "The slab's 3 methods with dispersion agree on the sign, and span 0.18 eV, or 50% of r²SCAN+rVV10's value. RPBE, without dispersion, has the same sign as r²SCAN+rVV10."}], "states": [{"state": "the path's start", "is": "a minimum", "energy_eV": 0.0, "lengths_Å": {"Si115–C116": 1.84, "Si115–Mo82": 3.3, "N124–Mo78": 2.41, "N133–Mo83": 2.54}}, {"state": "the saddle", "is": "a saddle", "energy_eV": 0.24, "lengths_Å": {"Si115–C116": 1.98, "Si115–Mo82": 2.8, "N124–Mo78": 2.35, "N133–Mo83": 2.41}, "imaginary_wavenumber_per_cm": 121, "bonded_neighbours_Å": {"Mo78": "N124 2.35, 10 Mo at 2.72 to 3.16", "Mo82": "C116 2.19, 10 Mo at 2.62 to 3.16, Si115 2.80", "Mo83": "N133 2.41, 10 Mo at 2.62 to 3.24", "Si115": "N124 1.83, N133 1.86, C119 1.91, C116 1.98, Mo82 2.80", "C116": "H117 1.10, H118 1.14, Si115 1.98, Mo82 2.19, Mo77 2.41, Mo81 2.60", "N124": "C123 1.47, C125 1.48, Si115 1.83, Mo78 2.35", "N133": "C134 1.47, C132 1.48, Si115 1.86, Mo83 2.41"}, "bader_charges_e": {"Mo78": 0.19, "Mo82": 0.18, "Mo83": 0.2, "Si115": 2.68, "C116": -1.17, "N124": -1.46, "N133": -1.43}, "work_function_eV": 2.5, "dipole_e_Å": 2.0, "other_bonds_since_the_reactants": "Mo81–C116 formed"}, {"state": "the path's end", "is": "a minimum", "energy_eV": -0.36, "lengths_Å": {"Si115–C116": 3.12, "Si115–Mo82": 2.54, "N124–Mo78": 2.33, "N133–Mo83": 2.43}, "bonded_neighbours_Å": {"Mo78": "N124 2.33, 10 Mo at 2.71 to 3.18", "Mo82": "C116 2.47, Si115 2.54, 10 Mo at 2.66 to 3.22", "Mo83": "N133 2.43, 10 Mo at 2.64 to 3.22", "Si115": "N133 1.84, N124 1.85, C119 1.91, Mo82 2.54", "C116": "H117 1.09, H118 1.18, Mo81 2.11, Mo77 2.23, Mo82 2.47, Mo76 2.60", "N124": "C123 1.46, C125 1.47, Si115 1.85, Mo78 2.33", "N133": "C134 1.46, C132 1.48, Si115 1.84, Mo83 2.43"}, "bader_charges_e": {"Mo78": 0.23, "Mo82": 0.21, "Mo83": 0.21, "Si115": 1.86, "C116": -0.88, "N124": -1.45, "N133": -1.43}, "work_function_eV": 2.53, "dipole_e_Å": 1.98, "other_bonds_since_the_reactants": "Mo76–C116 and Mo81–C116 formed"}], "vibrations_at_its_top": {"method": "r²SCAN+rVV10, harmonic, with imaginary wavenumbers written as negative", "moving_atoms": "C2H6Si", "zero_point_energy_less_the_reactants_eV": -0.05, "wavenumbers_per_cm": [3087, 3075, 2999, 2950, 2609, 2507, 1457, 1450, 1385, 1253, 913, 894, 858, 765, 743, 684, 617, 598, 511, 495, 442, 313, 290, 274, 231, 173, -74]}, "positions_Å": {"the saddle": "Mo77 -1.10 10.32 12.58; Mo78 -1.52 7.54 12.70; Mo81 -3.39 12.37 12.64; Mo82 -3.80 9.68 12.60; Mo83 -4.25 7.11 12.80; Si115 -3.05 8.71 15.11; C116 -2.74 10.50 14.33; H117 -3.14 11.28 15.00; H118 -1.63 10.57 14.55; C119 -3.08 9.29 16.94; C123 -1.51 6.43 15.66; N124 -1.48 7.77 15.04; C125 -0.32 8.44 15.65; C132 -5.66 8.41 15.54; N133 -4.51 7.57 15.15; C134 -4.58 6.39 16.04", "the path's end": "Mo76 -0.80 12.95 12.64; Mo77 -1.08 10.21 12.57; Mo78 -1.50 7.54 12.71; Mo81 -3.45 12.45 12.59; Mo82 -3.70 9.75 12.75; Mo83 -4.28 7.04 12.78; Si115 -3.17 8.49 14.89; C116 -2.33 11.37 14.02; H117 -2.65 11.47 15.05; H118 -1.16 11.31 14.19; C119 -3.19 9.48 16.53; C123 -1.48 6.28 15.65; N124 -1.56 7.60 15.04; C125 -0.49 8.40 15.66; C132 -5.70 8.13 15.64; N133 -4.56 7.32 15.17; C134 -4.53 6.15 16.06"}}], "rates": {"about": "Rates are by transition-state theory, from each named method's energies on r²SCAN+rVV10's structures, with a value for each temperature. The spread is the range of the methods' logarithms. rev-vdW-DF2 and optB88-vdW are close kin, so their agreement shows little. Gases are ideal, with their translation, rigid rotation, symmetry number and spin. Calculated vibrations are r²SCAN+rVV10's harmonic ones, of the whole molecule and of the surface's light atoms that it engages. A small imaginary one counts as real, and any under 50 cm⁻¹ is raised to that. Estimated vibrations come from a rule of ours, which turns a gas's rigid motions into soft vibrations and is fitted to calculated ones, so their prefactors are only typical ones. On 919 calculated states, most of them outside that fit, it misses the free energy's thermal part by 12% on average (about 13-fold in a rate at 280 °C), and by far more with bulky ligands, so it's shifted to match a like calculated state where there is one. “At once” marks a constant over kT/h, about 10¹³ s⁻¹, where this theory fails and no spread is given. A reaction's rate is how fast an unreacted site is converted for good, if that were its only reaction. A product can fall back until its by-product leaves, or until a further step uses it up, which is assumed to take a second. Only the time that a site spends unreacted is counted, so a rate can exceed that step's. Tunnelling, other conformers and a weakly bound molecule's free gliding are left out, so the spread isn't the whole error. These are single steps on an ideal face, and not rates of growth.", "celsius": [150, 250, 350, 450], "reactions": [{"equation": "C₆H₁₇N₂Si* → CH₂* + C₅H₁₅N₂Si*", "note": "By r²SCAN+rVV10 at 150 °C its product mostly falls back, so its rate rests on the assumed further step, and would be higher if that is quicker, as when its parts move apart on the metal or one of them desorbs.", "vibrations": "calculated and estimated", "over_its_transition_state": {"log10_prefactor_per_second_at_250_C": 12.8, "arrhenius_activation_energy_eV_at_250_C": {"r²SCAN+rVV10": 0.22, "rev-vdW-DF2": 0.18, "optB88-vdW": 0.26}, "log10_rate_constant_per_second": {"r²SCAN+rVV10": [10.2, 10.7, 11.1, 11.3], "rev-vdW-DF2": [10.7, 11.1, 11.4, 11.6], "optB88-vdW": [9.7, 10.3, 10.7, 11.0], "spread": [1.0, 0.8, 0.7, 0.6]}}, "log10_reverse_rate_constant_per_second": {"r²SCAN+rVV10": [5.7, 7.2, 8.2, 9.0], "rev-vdW-DF2": [6.9, 8.2, 9.0, 9.7], "optB88-vdW": [7.3, 8.5, 9.3, 9.9], "spread": [1.6, 1.3, 1.1, 0.9]}, "log10_rate_of_first_reaching_its_product_per_site_per_second": {"r²SCAN+rVV10": [10.2, 10.7, 11.1, 11.3], "rev-vdW-DF2": [10.7, 11.1, 11.4, 11.6], "optB88-vdW": [9.7, 10.3, 10.7, 11.0], "spread": [1.0, 0.8, 0.7, 0.6]}, "log10_rate_per_site_per_second": {"r²SCAN+rVV10": [4.5, 3.5, 2.9, 2.4], "rev-vdW-DF2": [3.8, 2.9, 2.3, 1.9], "optB88-vdW": [2.4, 1.8, 1.4, 1.1], "spread": [2.1, 1.7, 1.5, 1.3]}}]}, "notes_on_the_results": {"doubts": ["In C₆H₁₇N₂Si* → CH₂* + C₅H₁₅N₂Si* nothing was followed to the gas. Its products lie where the path ended, which may be far above their lowest places. So the molecule may decompose nearly as fast as it crosses that top."]}, "run_times": ["r²SCAN+rVV10 relaxation, with the learned potential PET-MAD choosing the steps (166 atoms): 242 s on 16 vCPUs (AMD EPYC).", "r²SCAN+rVV10 single point, with a search for lower electronic states, 4 runs (166 atoms): 1,199 to 1,699 s each on 16 vCPUs (AMD EPYC).", "search for the step's paths with the learned potential PET-MAD and D3(BJ) (166 atoms): 1,819 s on 32 vCPUs (AMD EPYC).", "r²SCAN+rVV10 search for saddles and their ends in the DFT code, with the learned potential PET-MAD choosing the steps (166 atoms): 3,302 s on 16 vCPUs (AMD EPYC).", "rev-vdW-DF2 single point, with a search for lower electronic states (166 atoms): 467 s on 16 vCPUs (AMD EPYC).", "optB88-vdW single point, with a search for lower electronic states (166 atoms): 763 s on 16 vCPUs (AMD EPYC).", "RPBE single point, with a search for lower electronic states (166 atoms): 846 s on 16 vCPUs (AMD EPYC).", "rev-vdW-DF2 single points on 2 structures in the DFT code, with a search for lower electronic states (166 atoms): 1,389 s on 16 vCPUs (AMD EPYC).", "optB88-vdW single points on 2 structures in the DFT code, with a search for lower electronic states (166 atoms): 1,400 s on 16 vCPUs (AMD EPYC).", "RPBE single points on 2 structures in the DFT code, with a search for lower electronic states (166 atoms): 2,955 s on 16 vCPUs (Intel Xeon).", "r²SCAN+rVV10 force constants by finite differences in the DFT code, 4 runs (166 atoms): 520 to 8,690 s each on 16 vCPUs (Intel Xeon)."]}